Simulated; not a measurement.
{"material": "amorphous SiO₂/largely crystalline HfO₂ with an oxide layer of 75% Sr and 25% Nd", "family": "dipole layers between amorphous silica and largely crystalline hafnia", "design": {"dopant": "Nd", "codopant": "Sr", "share": 75}, "added_cations_1e14_per_cm2": {"Nd": 1.81, "Sr": 5.44}, "method": "Learned potentials made this structure. NEP89 quenched the two films, and PET-MAD relaxed them, and then, with every mass set to 25 u, melted the middle of the stack at 5000 K, held it at 3200 K for 4.5 ps, cooled it to 1400 K in 9 ps and then to 100 K, and relaxed it. r²SCAN in our DFT code at 500 eV (PAW, Γ point, dipole correction) then relaxed it for up to 12 steps, towards 0.12 eV/Å. Atoms tagged 0 stayed where the potentials put them, and those tagged 2 moved as one body. The undoped stacks' and crystalline oxides' values were calculated beforehand in our DFT code, with the same PAW files. A threshold shift is the vacuum step of a blank, which is the same stack with a layer of HfO₂, less this stack's. The learned potential is poor for open 4f shells, so it melted La in place of Nd, and only the DFT relaxation tells the two apart. There Nd is trivalent, with its 4f electrons held in the core, so their levels are left out of the gap.", "check_against_measurements": "This method missed its check: for six elements, differences between mean shifts were 0.32 V off, where 0.25 was allowed and predicting no change gives 0.44. That supports a large change's direction, and not its size. The other quantities are unchecked. No measured shift was compared for Nd. Measured with Sr alone, in other stacks: the most negative of five caps of unknown dose (Kirsch et al., Applied Physics Letters, 2008), whose shifts were 0.25 to 0.6 V in size (Sivasubramani et al., VLSI Symposium 2007).", "limits": "There is no silicon channel, gate metal or fixed charge, and the layer was put at the interface by hand. The potentials have no explicit long-range electrostatics. PET-MAD's energies favour large dipoles more than r²SCAN's do, so it probably exaggerates differences between layers. The slab's free faces can set its gap. The melt's height is fixed by an assumed volume for each oxide, which the added thickness mostly repeats.", "note": "This is one small glass. Its step scatters from glass to glass by 0.6 to 1.2 V, depending on the layer, so only the mean of many is a prediction. A state's shares are as our DFT code divides it among the atoms, and another division would give other shares.", "caution": "Some of these results are doubtful; see the notes after them.", "zero_of_the_shifts": "The blank only adds HfO₂ to HfO₂, which should shift nothing, yet its vacuum step lies 0.26 ± 0.05 V from that of the stack with no layer, for an unknown cause. So the zero of these shifts is unsure by about that much, and those from the blank were mostly more negative than the measured ones.", "threshold_shift_of_all_cells_V": {"mean": -0.955, "standard_error": 0.083, "cells": 128, "mean_from_the_stack_with_no_layer": -0.69}, "r2SCAN": {"vacuum_step_hafnia_less_silica_eV": -0.775, "slab_gap_eV": 4.223, "highest_filled_state_shares": {"Si": 0.0, "O": 0.95, "Hf": 0.03, "Sr": 0.02, "Nd": 0.0}, "lowest_empty_state_shares": {"Si": 0.0, "O": 0.4, "Hf": 0.6, "Sr": 0.0, "Nd": 0.0}, "threshold_shift_V": -1.246, "largest_force_left_eV_per_angstrom": 0.529, "dopants": {"Nd": {"effective_coordination_number": 5.51, "oxygen_bond_angstrom": 2.386, "share_of_its_oxygens_on_Si": 0.5, "share_of_its_oxygens_on_Hf": 0.5}, "Sr": {"effective_coordination_number": 4.91, "oxygen_bond_angstrom": 2.519, "share_of_its_oxygens_on_Si": 0.48, "share_of_its_oxygens_on_Hf": 0.61}}, "Si_O_Si_bridges": 42, "oxygens_on_one_Si": 12, "O_O_bonds": 0}, "structure_from_the_learned_potentials": {"cell_angstrom": [10.5, 10.5, 29.0], "elements": "Si O O Si O O Si O O O O O O O O O O O Si Si O Si O O O O Si Si O O Si O O Si Si O Si O Si Si O O O O Si Si O O O O O O O Si Si O O O Si Si Si O O Si O O O Si O O O Si O Hf Hf O Hf O O O Hf O O Hf O O O O O O Hf Hf Hf O O O O Hf O Hf Hf O O Hf Hf O O Hf O Hf Hf O Hf O Hf O Hf O O O O O Hf O O Hf O O O Hf O O O O O O O O O O O Hf O Hf Sr Sr O O O Sr Sr O O O O O Nd Sr O Sr Nd", "tags": "11011001011100100110111101100100010001010000011110010010001101101000101011122212211221222112121122221112122112222112111122112212112121122122111211111111111111111", "positions_angstrom": [[1.78, 1.067, 13.318], [8.624, 6.502, 8.856], [6.627, 9.704, 5.364], [9.935, 1.008, 11.108], [8.982, 6.058, 14.777], [6.718, 4.893, 7.558], [4.509, 2.993, 8.271], [5.87, 2.947, 9.161], [7.6, 8.615, 7.656], [7.696, 4.571, 16.494], [3.453, 6.833, 9.687], [6.971, 0.926, 13.746], [5.556, 5.339, 5.221], [1.045, 4.351, 5.882], [1.449, 8.429, 10.258], [8.348, 3.036, 8.221], [1.243, 9.675, 5.495], [7.599, 4.571, 10.194], [8.916, 5.594, 10.171], [0.204, 8.68, 6.272], [3.104, 0.289, 12.716], [4.339, 9.693, 12.656], [1.328, 0.602, 14.797], [9.198, 8.699, 9.904], [4.457, 6.346, 7.34], [0.374, 0.86, 12.452], [3.084, 8.278, 10.319], [7.862, 9.688, 6.441], [9.864, 2.401, 6.184], [10.339, 4.918, 9.858], [4.021, 10.445, 8.381], [7.293, 3.114, 5.773], [2.915, 6.08, 5.248], [0.574, 3.483, 9.806], [3.371, 5.82, 8.403], [4.822, 3.277, 6.692], [7.117, 3.914, 8.802], [8.4, 0.634, 11.55], [1.555, 5.878, 6.137], [8.702, 4.512, 15.118], [3.652, 4.265, 8.821], [3.831, 10.454, 5.26], [1.917, 5.953, 7.718], [3.85, 1.557, 8.47], [6.113, 4.17, 6.219], [2.364, 4.042, 12.332], [3.856, 9.593, 9.733], [5.692, 10.242, 11.846], [0.317, 8.401, 15.257], [1.891, 1.73, 6.113], [5.171, 9.845, 7.399], [1.834, 3.538, 10.83], [8.015, 0.734, 6.93], [0.844, 2.901, 6.618], [7.231, 10.404, 12.521], [9.223, 9.119, 5.763], [2.683, 10.059, 7.545], [0.941, 3.118, 8.231], [0.183, 9.141, 9.46], [7.927, 7.962, 9.121], [2.395, 0.167, 6.058], [6.73, 7.822, 10.172], [8.832, 6.306, 11.602], [8.362, 2.306, 6.75], [0.2, 0.18, 9.944], [4.749, 7.971, 5.342], [0.517, 7.113, 5.88], [4.431, 6.442, 5.726], [7.825, 8.97, 12.966], [0.293, 8.938, 7.879], [9.98, 2.499, 10.52], [5.069, 9.499, 5.8], [2.43, 8.908, 18.267], [6.265, 2.019, 19.569], [1.646, 9.416, 16.239], [3.762, 9.128, 21.96], [4.88, 7.38, 22.248], [6.245, 0.377, 23.721], [5.028, 9.102, 17.954], [3.761, 5.634, 21.96], [4.877, 0.379, 22.246], [2.634, 6.169, 18.871], [2.1, 2.672, 13.342], [7.543, 9.122, 23.349], [3.762, 2.131, 21.958], [0.052, 7.461, 20.072], [9.013, 5.626, 21.96], [6.289, 2.123, 21.762], [8.687, 0.373, 23.771], [2.687, 2.276, 18.503], [8.936, 0.573, 18.215], [2.295, 9.127, 23.353], [0.896, 5.728, 19.553], [3.438, 3.881, 23.772], [5.83, 5.669, 14.27], [3.689, 5.392, 16.221], [8.687, 3.871, 23.77], [4.877, 3.882, 22.246], [8.692, 7.375, 23.777], [7.54, 2.122, 23.347], [3.671, 0.339, 18.503], [5.488, 3.864, 20.014], [2.238, 0.281, 19.975], [2.292, 2.129, 23.348], [3.804, 7.14, 17.619], [0.996, 3.88, 23.722], [9.014, 9.122, 21.96], [0.945, 9.258, 19.6], [5.105, 2.916, 15.394], [10.131, 7.374, 22.252], [10.127, 3.874, 22.247], [1.043, 9.118, 21.769], [7.542, 5.624, 23.349], [10.219, 0.393, 20.076], [6.245, 8.968, 19.588], [3.444, 7.382, 23.779], [1.119, 2.01, 19.629], [7.49, 0.092, 19.492], [8.14, 4.893, 19.262], [5.009, 0.368, 20.157], [6.291, 9.121, 21.765], [6.25, 7.375, 23.722], [5.595, 4.757, 15.994], [5.575, 6.009, 17.747], [6.246, 3.878, 23.72], [2.292, 5.63, 23.352], [3.248, 0.37, 16.521], [1.039, 2.123, 21.764], [10.417, 5.565, 17.856], [9.22, 3.894, 17.92], [6.29, 5.625, 21.764], [2.983, 7.957, 15.971], [1.04, 5.623, 21.766], [10.404, 2.068, 17.979], [7.505, 7.593, 19.047], [3.438, 0.381, 23.771], [9.012, 2.122, 21.956], [10.479, 9.601, 17.781], [1.001, 7.374, 23.727], [0.996, 0.379, 23.722], [8.046, 0.231, 16.491], [6.449, 5.756, 19.575], [5.073, 7.344, 20.154], [10.128, 0.374, 22.247], [9.261, 1.449, 14.668], [2.562, 2.9, 16.144], [1.569, 5.302, 12.962], [9.892, 3.628, 15.861], [4.837, 9.15, 14.063], [3.506, 6.534, 14.026], [5.941, 3.196, 13.009], [8.108, 3.583, 13.961], [3.671, 8.332, 11.871], [5.298, 1.515, 17.913], [0.17, 3.84, 20.001], [7.925, 2.377, 18.496], [5.677, 0.424, 15.826], [10.44, 7.077, 13.257], [3.93, 4.356, 12.382], [9.128, 7.454, 16.885], [6.796, 7.096, 12.348]]}, "structure_after_r2SCAN": {"cell_angstrom": [10.5, 10.5, 29.0], "elements": "Si O O Si O O Si O O O O O O O O O O O Si Si O Si O O O O Si Si O O Si O O Si Si O Si O Si Si O O O O Si Si O O O O O O O Si Si O O O Si Si Si O O Si O O O Si O O O Si O Hf Hf O Hf O O O Hf O O Hf O O O O O O Hf Hf Hf O O O O Hf O Hf Hf O O Hf Hf O O Hf O Hf Hf O Hf O Hf O Hf O O O O O Hf O O Hf O O O Hf O O O O O O O O O O O Hf O Hf Sr Sr O O O Sr Sr O O O O O Nd Sr O Sr Nd", "tags": "11011001011100100110111101100100010001010000011110010010001101101000101011122212211221222112121122221112122112222112111122112212112121122122111211111111111111111", "positions_angstrom": [[1.728, 1.199, 13.007], [8.583, 6.556, 8.782], [6.627, 9.704, 5.364], [9.873, 1.07, 10.89], [8.893, 6.58, 14.278], [6.718, 4.893, 7.558], [4.509, 2.993, 8.271], [5.863, 2.965, 9.183], [7.6, 8.615, 7.656], [7.826, 4.984, 16.076], [3.408, 6.854, 9.693], [7.064, 1.272, 13.374], [5.556, 5.339, 5.221], [1.045, 4.351, 5.882], [1.432, 8.508, 10.298], [8.348, 3.036, 8.221], [1.243, 9.675, 5.495], [7.623, 4.606, 10.167], [8.935, 5.643, 10.068], [0.204, 8.68, 6.272], [3.006, 0.567, 12.194], [4.277, 10.012, 12.435], [1.449, 0.679, 14.497], [9.223, 8.723, 9.914], [4.457, 6.346, 7.34], [0.266, 0.876, 12.264], [3.082, 8.307, 10.34], [7.862, 9.688, 6.441], [9.864, 2.401, 6.184], [10.328, 4.985, 9.649], [4.021, 10.445, 8.381], [7.293, 3.114, 5.773], [2.915, 6.08, 5.248], [0.548, 3.566, 9.736], [3.371, 5.82, 8.403], [4.822, 3.277, 6.692], [7.117, 3.914, 8.802], [8.336, 0.667, 11.195], [1.555, 5.878, 6.137], [8.728, 5.004, 14.656], [3.652, 4.265, 8.821], [3.831, 10.454, 5.26], [1.917, 5.953, 7.718], [3.85, 1.557, 8.47], [6.113, 4.17, 6.219], [2.278, 4.185, 12.191], [3.862, 9.58, 9.708], [5.664, 10.421, 11.605], [0.863, 8.427, 14.902], [1.891, 1.73, 6.113], [5.171, 9.845, 7.399], [1.831, 3.66, 10.691], [8.015, 0.734, 6.93], [0.844, 2.901, 6.618], [7.193, 10.586, 12.283], [9.223, 9.119, 5.763], [2.683, 10.059, 7.545], [0.941, 3.118, 8.231], [0.183, 9.188, 9.436], [7.911, 8.0, 9.143], [2.395, 0.167, 6.058], [6.763, 7.853, 10.229], [9.012, 6.361, 11.472], [8.362, 2.306, 6.75], [0.186, 0.276, 9.738], [4.749, 7.971, 5.342], [0.517, 7.113, 5.88], [4.431, 6.442, 5.726], [7.749, 9.219, 12.922], [0.293, 8.938, 7.879], [9.948, 2.608, 10.459], [5.069, 9.499, 5.8], [2.778, 9.337, 18.006], [6.576, 2.488, 19.111], [2.011, 9.666, 15.901], [4.028, 9.596, 21.496], [5.146, 7.848, 21.784], [6.511, 0.845, 23.257], [5.354, 9.631, 17.551], [4.027, 6.102, 21.496], [5.143, 0.847, 21.782], [2.858, 6.581, 18.565], [1.841, 2.832, 13.144], [7.809, 9.59, 22.885], [4.028, 2.599, 21.494], [0.278, 7.939, 19.622], [9.279, 6.094, 21.496], [6.555, 2.591, 21.298], [8.953, 0.841, 23.307], [2.952, 2.756, 18.112], [9.245, 1.03, 17.714], [2.56, 9.595, 22.889], [1.079, 6.186, 19.098], [3.704, 4.349, 23.308], [5.774, 5.975, 13.998], [3.754, 5.302, 15.898], [8.953, 4.339, 23.306], [5.143, 4.35, 21.782], [8.958, 7.843, 23.313], [7.806, 2.59, 22.883], [3.93, 0.859, 18.136], [5.765, 4.316, 19.572], [2.477, 0.78, 19.574], [2.558, 2.597, 22.884], [4.184, 7.68, 17.584], [1.262, 4.348, 23.258], [9.28, 9.59, 21.495], [1.211, 9.723, 19.185], [5.344, 3.081, 14.941], [10.397, 7.842, 21.788], [10.393, 4.342, 21.783], [1.309, 9.586, 21.305], [7.808, 6.092, 22.885], [10.473, 0.866, 19.588], [6.573, 9.46, 19.146], [3.71, 7.85, 23.315], [1.356, 2.492, 19.169], [7.805, 0.551, 19.01], [8.395, 5.312, 18.79], [5.322, 0.834, 19.721], [6.556, 9.589, 21.301], [6.516, 7.843, 23.258], [5.636, 4.944, 15.665], [5.746, 6.342, 17.343], [6.512, 4.346, 23.256], [2.558, 6.098, 22.888], [3.442, 0.765, 16.193], [1.305, 2.591, 21.3], [10.635, 6.024, 17.374], [9.449, 4.356, 17.389], [6.556, 6.093, 21.3], [3.436, 8.207, 15.841], [1.306, 6.091, 21.302], [10.7, 2.554, 17.439], [7.752, 8.015, 18.583], [3.704, 0.849, 23.307], [9.278, 2.59, 21.492], [10.818, 10.002, 17.306], [1.266, 7.842, 23.263], [1.262, 0.847, 23.258], [8.328, 0.626, 16.039], [6.73, 6.18, 19.121], [5.266, 7.828, 19.607], [10.394, 0.842, 21.783], [9.318, 1.978, 14.214], [2.655, 3.187, 15.732], [1.51, 5.496, 12.723], [9.999, 4.168, 15.303], [4.657, 9.902, 13.969], [3.373, 6.66, 13.961], [5.99, 3.414, 12.562], [8.097, 4.101, 13.495], [3.631, 8.493, 11.894], [5.535, 2.054, 17.515], [0.399, 4.296, 19.556], [8.222, 2.809, 18.0], [5.857, 0.847, 15.45], [10.658, 7.465, 12.804], [3.848, 4.391, 12.331], [9.373, 7.933, 16.409], [7.121, 7.14, 12.471]]}, "notes_on_the_results": {"known_limit": "Where our DFT code holds a lanthanide's 4f shell in the core, it uses pslibrary's PAW files with an added f projector. That projector was set by agreement with VASP, so a repeat in VASP isn't wholly independent. "}, "run_times": ["melt and quench of 2 cells with the learned potential PET-MAD, 64 runs (161 atoms): 1,930 to 5,712 s each on 4 vCPUs (AMD EPYC, Intel Xeon).", "r²SCAN relaxation in our DFT code, 128 runs (161 atoms): 146 to 1,354 s each on 16 vCPUs (AMD EPYC, Intel Xeon).", "HSE06 single point in our DFT code, 4 runs (161 atoms): 535 to 1,103 s each on 16 vCPUs (AMD EPYC, Intel Xeon)."]}